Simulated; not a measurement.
{"formula": "Lu2Ti4O11", "space_group": "C2/c", "property": "point defect", "of": {"defect": "Lu vacancy"}, "method": {"name": "HSE06 supercell at one k-point, with the atoms held where r²SCAN left them after a search in PBEsol, and corrected for its size", "program": "VASP 6.6.1, with our DFT code for the band gap and the permittivities, and pydefect 0.10.1 for the correction"}, "notes": ["Charges from +3 to −3 were calculated, in a supercell of 102 atoms whose images lie 10.0 Å apart. There, at one mean-value k-point, away from Γ, VASP relaxed 68 defect structures with PBEsol, and then, with r²SCAN, the best at each charge that the defect held. A relaxation stops, often at its first step in the second functional, once it is predicted to gain under 4 meV more in the first or 8 meV in the second, and that gain is counted. One that runs out of steps may have up to 50 meV left. The size correction (after Kumagai and Oba) uses a static permittivity of 18 to 47 by axis.", "Each charge's spin was chosen at a k-point that splits degenerate levels, and in PBEsol unless another came close there, so a higher one may be the true one. Only the nearest neighbours are listed, so longer bonds may be left out.", "The remaining notes are on the crystal's structure and ground state.", "In a wide-gap oxide of Ti, V, Nb, Ta, Mo or W, the gap in r²SCAN is typically 0 to 15% below the measured edge of absorption, by our tests."], "caution": "Some of these results are doubtful; see the notes after them.", "structure": {"cell": {"a": 13.235, "b": 4.991, "c": 12.79, "beta": 111.08}, "sites": [["Lu", "8f", 0.1883, -0.0021, 0.1156], ["Ti", "8f", 0.0319, 0.4815, 0.4031], ["Ti", "8f", 0.1118, 0.0161, 0.8236], ["O", "4e", 0, 0.6819, 0.25], ["O", "8f", 0.0427, 0.1607, 0.1681], ["O", "8f", 0.0763, 0.3504, 0.5551], ["O", "8f", 0.1275, 0.2024, 0.9545], ["O", "8f", 0.1641, 0.3103, 0.39], ["O", "8f", 0.2202, 0.1539, 0.7885]], "relaxed_in": "r²SCAN", "starting_structure": "a guess, made by putting other elements into another crystal's structure, and relaxing or resizing it with learned potentials"}, "values": {"host_band_gap_eV": 4.81, "stable_charges": [3, 2, 1, -3], "further_charges_may_be_stable": true, "transition_levels": [{"charges": "+3/+2", "above_valence_band_eV": 0.11, "below_conduction_band_eV": 4.7}, {"charges": "+2/+1", "above_valence_band_eV": 1.49, "below_conduction_band_eV": 3.32}, {"charges": "+1/-3", "above_valence_band_eV": 1.75, "below_conduction_band_eV": 3.05}]}, "ground_state": {"method": "r²SCAN", "program": "our DFT code", "energy_above_hull_meV_per_atom": 5, "magnetic_order": "none"}, "notes_on_the_results": {"notes": ["VASP then ran HSE06 on eight of the defect's structures and on the perfect cell, with the atoms held. Those are the states that were stable in r²SCAN or might become so, and the hybrid hasn't tested any other charge. The valence-band top is the perfect cell's highest level, moved by r²SCAN's step from its k-point to the true top, and the gap of 4.8 eV is HSE06's by our DFT code.", "As the Fermi level rises through the gap, the defect's charge goes from +3 to +2, then +1, then −3. (+3/+2) lies 0.11 eV above the valence-band top and 4.70 eV below the conduction-band bottom. (+2/+1) lies 1.49 eV above the valence-band top and 3.32 eV below the conduction-band bottom. (+1/−3) lies 1.75 eV above the valence-band top and 3.05 eV below the conduction-band bottom. It takes more than one electron at once (negative U), and there the charge 0 lies 0.08 eV higher, −1 lies 0.56 eV higher and −2 lies 0.41 eV higher.", "Counting from the valence-band top, the study from r²SCAN's energies, in the same gap, has (+3/+2) at 0.57 eV; (+2/+1) at 1.56 eV; (+1/−3) at 1.58 eV.", "At a charge of −3, its 6 nearest O (at first 2.18 to 2.40 Å away) move about 0.1 Å outwards. At a charge of +1, with two unpaired electrons and 96% of the atoms' spin on two O, one O atom nearby moves 1.2 Å towards the site, and then has 1 O at 1.22 Å, while one other O atom moves 0.9 Å towards the site. At a charge of +2, with one unpaired electron and 80% of the atoms' spin on two O, one O atom nearby moves 3.1 Å, into the empty site, and then has 2 O at 1.34 to 1.37 Å. At a charge of +3, one O atom nearby moves 2.8 Å, into the empty site, and then has 2 O at 1.32 to 1.35 Å.", "At a charge of +1, HSE06 leaves a force of 2.0 eV/Å, net of any in the perfect cell, on an atom, so that state might gain up to some tenths of an eV by relaxing.", "At a charge of −1 or above, the vacancy's holes can bond the anions around it in many ways. So further starting structures brought those anions together, or moved one towards the empty site. The most promising new structures, if any, were also relaxed in r²SCAN, and count where it finds them clearly lower. A still lower one isn't ruled out. That near the valence-band top, and at so high a charge, (+3/+2) may not lie in the gap at all, given the error of the correction for the cell's size.", "The study in r²SCAN has these doubts, which the hybrid hasn't tested. With the Fermi level at the conduction-band bottom, Ti on Lu's site and a distant vacancy of Ti together cost 1.2 eV less, so there this vacancy may turn into such a pair.", "In the study in r²SCAN, the last hole at a charge of +3 is bound hardly more deeply, if at all, than one that traps itself in the perfect crystal, which gains 0.67 eV with its self-interaction avoided. So it may belong or pass to the host, and that charge may not be stable. In such a compound of Ti, HSE06's gap may be too wide as well as too narrow, and the levels' depths err with it."], "on_the_method": {"known_error": "This sort of defect wasn't checked systematically, but donors' levels deeper than 0.1 eV were 0.3 eV from measured ones on average, and anion vacancies' 0.5 eV."}}, "run_times": {"this_property": ["Our DFT code, r²SCAN single point (34 atoms, 30 k-points): 36 s on 4 vCPUs (Intel Xeon).", "Our DFT code, HSE06 single point with band energies (34 atoms, 25 k-points, bands at 5 k-points): 3.6 min on 16 vCPUs (AMD EPYC).", "Our DFT code, r²SCAN single point with band energies (34 atoms, 54 k-points, bands at 4 k-points): 7 s on 16 vCPUs (AMD EPYC).", "Our DFT code, r²SCAN DFPT Γ-point phonons, permittivity and Born charges with their ground state (34 atoms, 30 k-points, further k-points of its own for the field's response): 2.1 min on 16 vCPUs (AMD EPYC).", "pydefect, finite-size charge corrections, 91 runs: 2 to 6 s each on 4 vCPUs, summing to 3.5 min.", "Its runs, timed or not, include those on the perfect crystal, and the semilocal search for the defect's structures."]}}